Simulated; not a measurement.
{"formula": "BaLaAuTeS2", "space_group": "Cmcm", "property": "orbital make-up of the electronic states", "method": {"name": "r²SCAN+rVV10, with Löwdin's projections of the states", "program": "our DFT code", "known_error": "In our tests on 61 crystals, our DFT code and VASP agreed within 0.05 eV on a centre and 1 point on a share nine times in ten, but another choice of orbitals often changes a share by 10 to 60% of itself, and typically moves a centre by 0.1 eV, or by 0.3 for an early metal's d and 0.7 for a metal's p."}, "notes": ["Our DFT code projects the states on free atoms' orbitals, made orthogonal by Löwdin's method, and our own script averages over energy, so counts and shares are approximate.", "A shell's centre is the mean energy of the middle 80% of its filled states, over all its element's atoms, and its marks are the means around their 10% and 90% points. Its count includes its share of the bonds, so a formally empty shell has one too.", "Energies are from the valence-band top, and states are counted down to −12 eV, or −17 for Ba 5p, La 5d, Te 5s, Te 5p and S 3p. A shell may have gaps between its marks, so its centre is a mean and needn't be a level. Weight in a distant band can pull a mark far out, and the centre too.", "The shares of the highest filled and the lowest empty state are means over any states that are degenerate with them. Those within 0.3 eV can differ, since a flatter band nearby can outweigh that state.", "The rest of the states lies in shells that aren't named, such as most elements' outer s, or in no orbital, as between the atoms. Most metals' empty p shells aren't projected on, so their neighbours' counts and shares take in part of that weight.", "The empty d shell of Ba is projected on for the shares, and not for the counts.", "The d shells of Ba and La are wide enough to take in part of the neighbours' states, so their weight in the filled states can be too high.", "The f shell of La is empty in the free atom, so its count is mixed in from other states, and its weight in the filled states depends much on the projection.", "These states are calculated without spin–orbit coupling, which would split Au 5d, Ba 5p and Te 5p.", "The remaining notes are on the crystal's structure and ground state.", "The gap in r²SCAN+rVV10 is typically 20 to 30% too narrow, by our tests."], "structure": {"cell": {"a": 4.263, "b": 14.684, "c": 11.426}, "sites": [["Ba", "4c", 0, 0.2158, 0.25], ["La", "4a", 0, 0, 0], ["Au", "4c", 0, 0.5202, 0.25], ["Te", "4c", 0, 0.8991, 0.25], ["S", "8f", 0, 0.3762, 0.5737]], "relaxed_in": "r²SCAN+rVV10", "starting_structure": "a calculated one from the Open Quantum Materials Database"}, "values": {"filled_shells": {"Ba 5p": {"electrons_per_atom": 6.0, "centre_eV": -13.34, "lower_mark_eV": -13.8, "upper_mark_eV": -12.2}, "La 5d": {"electrons_per_atom": 1.9, "centre_eV": null, "lower_mark_eV": null, "upper_mark_eV": -1.3}, "La 4f": {"electrons_per_atom": 0.2, "centre_eV": -1.63, "lower_mark_eV": -4.0, "upper_mark_eV": -0.6}, "Au 5d": {"electrons_per_atom": 9.7, "centre_eV": -4.07, "lower_mark_eV": -4.9, "upper_mark_eV": -1.5}, "Te 5s": {"electrons_per_atom": 1.8, "centre_eV": -10.96, "lower_mark_eV": -11.7, "upper_mark_eV": -8.5}, "Te 5p": {"electrons_per_atom": 4.8, "centre_eV": -2.42, "lower_mark_eV": -4.9, "upper_mark_eV": -0.7}, "S 3p": {"electrons_per_atom": 4.9, "centre_eV": -2.67, "lower_mark_eV": -4.7, "upper_mark_eV": -1.2}}, "shares_within_0.3_eV_of_the_valence_band_top_percent": {"Te 5p": 57, "Au 5d": 18, "S 3p": 11, "Ba 5d": 5, "La 4f": 3, "La 5d": 3, "the rest": 3}, "shares_within_0.3_eV_of_the_conduction_band_bottom_percent": {"La 5d": 47, "Ba 5d": 37, "S 3p": 4, "La 4f": 2, "Au 5d": 2, "Te 5p": 1, "the rest": 7}, "shares_of_the_highest_filled_state_percent": {"Te 5p": 66, "Au 5d": 19, "S 3p": 5, "La 4f": 3, "Ba 5d": 3, "the rest": 3}, "shares_of_the_lowest_empty_state_percent": {"La 5d": 45, "Ba 5d": 41, "Au 5d": 3, "S 3p": 2, "La 4f": 1, "the rest": 8}}, "ground_state": {"method": "r²SCAN+rVV10", "program": "our DFT code", "energy_above_hull_meV_per_atom": 115, "magnetic_order": "none"}, "notes_on_the_results": {"notes": ["Part of La 5d lies far down, among the s bands, which pull its lower mark down to −11.1 eV, and can pull its centre too, which comes out at −3.52 eV, so neither is given as a value.", "The highest energy at which Ba 5p holds most of the states is −13.07 eV, and the next band begins 0.35 eV above that."]}, "run_times": {"this_property": ["Our DFT code, r²SCAN+rVV10 single point with density of states, 2 runs (12 atoms, 108 k-points, 980-point k-mesh for the density of states): 40 to 42 s each on 16 vCPUs (AMD EPYC).", "Of these, the runs added for the analysis of the shells (methods run: r²SCAN+rVV10) used 11 vCPU-minutes.", "Of these, the runs added for the analysis of the band edges (methods run: r²SCAN+rVV10) used 11 vCPU-minutes.", "A calculation may also rest on runs that weren't added for it."]}}